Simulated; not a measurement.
{"formula": "Pd2In2O7", "space_group": "Fd-3m", "property": "effective masses", "method": {"name": "r²SCAN without spin–orbit coupling or phonons, as the bare bands' conductivity masses, averaged over each edge's carriers at 300 K", "program": "The DFT code and BoltzTraP2 26.3.1"}, "notes": ["The distance to the next band is the least at one k-point, among the states within 0.1 eV of the edge.", "Spin–orbit coupling on its heavy atoms can change the masses markedly.", "The remaining notes are on the crystal's structure and ground state.", "The gap of an oxide of Zn, Cd, In or tetravalent Sn in r²SCAN is often half the real one."], "caution": "Some of these results are doubtful; see the notes after them.", "values": {"electron_mass_mₑ": 5.6, "electron_density_of_states_mass_mₑ": 12, "effective_density_of_conduction_states_at_300_K_per_cm3": 1e+21, "conduction_bottom_at": "Γ", "distance_to_the_next_conduction_band_eV": 0.0, "hole_mass_mₑ": 2.4, "hole_density_of_states_mass_mₑ": 4.8, "effective_density_of_valence_states_at_300_K_per_cm3": 2.6e+20, "valence_top_at": "Γ", "distance_to_the_next_valence_band_eV": 0.0}, "structure": {"origin_choice": 2, "cell": {"a": 9.943}, "sites": [["Pd", "16c", 0, 0, 0], ["In", "16d", 0.5, 0.5, 0.5], ["O", "8b", 0.375, 0.375, 0.375], ["O", "48f", 0.3413, 0.125, 0.125]], "relaxed_in": "r²SCAN", "starting_structure": "a calculated one from the Alexandria database"}, "ground_state": {"method": "r²SCAN", "program": "dft", "energy_above_hull_meV_per_atom": 0, "magnetic_order": "none"}, "notes_on_the_results": {"notes": ["Two bands meet at the conduction bottom.", "Three bands meet at the valence top."], "on_the_method": {"known_error": "We have no test on bands as narrow as its electrons', whose masses depend strongly on the functional, and whose real carriers often hop as small polarons."}}, "run_times": {"this_property": ["r²SCAN single point with band energies, 2 runs (22 atoms, 4×4×4 k-mesh): 8 s (bands at 1 k-point) and 11 s (bands at 16 k-points) on 4 vCPUs (AMD EPYC).", "r²SCAN single point with band energies, 5 runs (22 atoms, 4×4×4 k-mesh): from 11 s (bands at 80 k-points) to 32 s (bands at 320 k-points) on 16 vCPUs (AMD EPYC), summing to 97 s.", "BoltzTraP2, band interpolation and Boltzmann transport (22 atoms, 11 bands, 321 irreducible k-points): 17 s on 4 vCPUs (Intel Xeon).", "Together these used 28 vCPU-minutes."]}}